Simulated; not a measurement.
{"formula": "AuOF", "space_group": "R-3", "property": "spin–orbit splittings at the band edges", "method": {"name": "r²SCAN with spin–orbit coupling", "program": "dft", "known_error": "In our tests on 11 semiconductors with no atom heavier than tellurium, r²SCAN's split-off energies were typically 5% under the measured ones (in Carrier and Wei, arXiv:cond-mat/0403409), while its gaps are usually too narrow, and its spin splittings have had only one test against measurement (Sakano et al., arXiv:1205.3005)."}, "notes": ["The bands, and so the gap, were made self-consistent with spin–orbit coupling, with no atom moved.", "The crystal has an inversion, which with time reversal keeps every level twofold, so no band's spins are split.", "Coordinates of k are in the reciprocal axes of the conventional cell.", "The remaining notes are on the crystal's structure and ground state.", "In our tests on compounds of Rh, Ir, Pd, Pt or Au with oxygen or a halogen, the gap in r²SCAN was typically 30 to 50% narrower than HSE06's, which may itself be too wide."], "structure": {"cell": {"a": 13.35, "c": 6.239}, "sites": [["Au", "18f", 0.0537, 0.4658, 0.1795], ["O", "18f", 0.0054, 0.5837, 0.1201], ["F", "18f", 0.0725, 0.2136, 0.7899]], "relaxed_in": "r²SCAN", "starting_structure": "a guess, made by putting other elements into another crystal's structure, and relaxing or resizing it with learned potentials"}, "values": {"r²SCAN_gap_without_the_coupling_eV": 1.9, "r²SCAN_gap_with_the_coupling_eV": 1.87, "valence_top_at": "near k = (0, 0.03, 0.31)", "conduction_bottom_at": "near k = (1, −0.99, 0.01)", "valence_spin_splitting_meV": 0, "valence_spin_splitting_coefficient_α_eV_Å": 0, "conduction_spin_splitting_meV": 0, "conduction_spin_splitting_coefficient_α_eV_Å": 0}, "ground_state": {"method": "r²SCAN", "program": "dft", "energy_above_hull_meV_per_atom": 0, "magnetic_order": "none"}, "notes_on_the_results": {"notes": ["Without the coupling, neither edge is a threefold level that lies clear of the other bands, so no split-off energy is given."]}, "run_times": {"this_property": ["r²SCAN+SOC single point with band energies (18 atoms, 32 k-points, with a search for the band edges over many further k-points): 18 s on 16 vCPUs (AMD EPYC)."]}}